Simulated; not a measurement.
{"formula": "FeCo2Ni3", "space_group": "P2_1/m", "property": "electric field gradients and quadrupole couplings", "method": {"name": "r²SCAN", "program": "our DFT code", "known_error": "In our tests on 74 crystals, none a known magnet or with a U, 83 quadrupole couplings lay typically 10% from the measured ones, but small ones can be far off, and in four salts with nearly degenerate d orbitals Fe's Mössbauer splittings were mostly 1.6 to 3 times too large."}, "notes": ["The gradients are for atoms at rest. Vzz is the tensor's principal value of largest size. A coupling is the size of eQVzz/h, for the isotope's tabulated quadrupole moment Q (Stone, IAEA, INDC(NDS)-0833, 2021). A site's number counts its element's sites in the structure's order.", "The gradients are those of the magnetic state, whose order, uneven filling of the orbitals or slight distortion can give a site a gradient or an asymmetry that the structure's symmetry forbids. Where it makes a site's atoms differ, the largest is given. An NQR line leaves out the hyperfine field of that order, which would split it.", "The remaining notes are on the crystal's structure and ground state.", "r²SCAN puts the magnetic metals Cr, Fe and Co too low in energy beside many of their compounds, so one that has been made can seem unstable, most of all where that element is among its competing phases.", "r²SCAN can give a metal moments that are too large, or that the real one lacks, and can choose the wrong order."], "caution": "Some of these results are doubtful; see the notes after them.", "structure": {"cell": {"a": 7.083, "b": 2.468, "c": 7.43, "beta": 90.92}, "sites": [["Fe", "2e", 0.1256, 0.25, 0.2484], ["Co", "2e", 0.1333, 0.25, 0.9176], ["Co", "2e", 0.6217, 0.25, 0.5826], ["Ni", "2e", 0.1284, 0.25, 0.5825], ["Ni", "2e", 0.6252, 0.25, 0.2506], ["Ni", "2e", 0.6231, 0.25, 0.9156]], "relaxed_in": "r²SCAN", "starting_structure": "a calculated one from the Alexandria database"}, "values": {"sites": {"Fe": {"Vzz_1e21_V_per_m2": -1.44, "asymmetry": 0.96}, "Co1": {"Vzz_1e21_V_per_m2": -2.2, "asymmetry": 0.32, "Vzz_axis": "at 37° to its shortest bond (to Ni)", "isotope": "59Co", "quadrupole_coupling_size_MHz": 22.4, "highest_NQR_line_MHz": 4.74}, "Co2": {"Vzz_1e21_V_per_m2": 4.1, "asymmetry": 0.54, "Vzz_axis": "at 84° to its shortest bond (to Co)", "isotope": "59Co", "quadrupole_coupling_size_MHz": 41.6, "highest_NQR_line_MHz": 8.65}, "Ni1": {"Vzz_1e21_V_per_m2": -0.73, "asymmetry": 0.65, "isotope": "61Ni", "quadrupole_coupling_size_MHz": 2.85, "highest_NQR_line_MHz": 1.52}, "Ni2": {"Vzz_1e21_V_per_m2": -1.14, "asymmetry": 0.27, "isotope": "61Ni", "quadrupole_coupling_size_MHz": 4.45, "highest_NQR_line_MHz": 2.25}, "Ni3": {"Vzz_1e21_V_per_m2": -1.03, "asymmetry": 0.77, "isotope": "61Ni", "quadrupole_coupling_size_MHz": 4.02, "highest_NQR_line_MHz": 2.2}}}, "ground_state": {"method": "r²SCAN", "program": "our DFT code", "energy_above_hull_meV_per_atom": 84, "magnetic_order": "ferromagnetic"}, "notes_on_the_results": {"notes": ["By Löwdin's projections, Co1's d orbitals hold 7.76 electrons, and dxy + dx²−y² − (dxz + dyz)/2 − dz² is −0.07, with z along the axis of Vzz; Co2's d orbitals hold 7.76 electrons, and dxy + dx²−y² − (dxz + dyz)/2 − dz² is +0.14, with z along the axis of Vzz. These counts move charge from anions to cations, so they compare only between sites with like neighbours, and to about 0.03 electron. A positive imbalance makes Vzz more positive, but uneven p orbitals, which aren't counted, often outweigh it.", "The gradient at Ni1, Ni2 and Ni3 is less sure than the known error says. In our repeats of gradients over 0.3 × 10²¹ V/m² that passed our other checks, our DFT code's and VASP's sizes differed by over a quarter at 17 of 48 sites of Ni and 12 of 44 of Ir, against 4% of all others.", "At Fe, Ni1, Ni2 and Ni3, a coarser mesh of k-points may change the gradient by up to a quarter, or by 0.04 × 10²¹ V/m² where it is small.", "Where the asymmetry is near 1, Vzz's sign and axis say little."]}, "run_times": {"this_property": ["Our DFT code, r²SCAN single point with electric field gradients, 2 runs (12 atoms, spin-polarised): 97 s (700 k-points) and 3.0 min (1,470 k-points) on 16 vCPUs (AMD EPYC).", "Our DFT code, r²SCAN single point (12 atoms, 700 k-points, spin-polarised): 2.4 min on 16 vCPUs (Intel Xeon).", "Together these used 1.9 vCPU-hours."]}}